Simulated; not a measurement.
{"formula": "SrZrO3", "space_group": "Pnma", "property": "lattice thermal conductivity", "of": {"temperature_K": 600}, "method": {"name": "the phonons' Boltzmann equation with three-phonon, four-phonon and isotope scattering, and wave-like tunnelling between branches, on forces from r²SCAN", "program": "The DFT code, phono3py 4.13 and FourPhonon 1.3, with our own scripts for the force constants", "known_error": "In our test of r²SCAN near 300 K on 7 crystals with such strongly damped phonons, it was typically a factor of 1.4 from the measured value, and mostly too low."}, "notes": ["The conductivity is a mean over directions, for the perfect lattice as it is at 0 K, whether or not that survives to this temperature.", "The force constants were fitted to the forces in 70 randomly displaced supercells, with Born charges found by perturbation theory with r²SCAN.", "The strongest bonds set the cubic forces' share, which says little of a loosely held atom.", "The carriers' medians are weighted by the heat that each mode carries, and that of the free path needn't be the product of the other two. These medians follow whichever modes still carry the heat, so more scattering can raise them.", "Branches are counted from the lowest at each wavevector.", "The phonons' mesh has 405 wavevectors, and a listed mode's share of the heat is that of all its equivalent wavevectors together. The modes nearest Γ also stand for the longer waves that the mesh misses, so their shares, and those of the lowest frequencies, depend on the mesh. The four-phonon rates are sampled at random, so the lifetime and share of a mode that is scattered mostly that way can be far off.", "Tunnelling between branches is in the conductivity, and is left out of the shares of the heat and of the medians. Tunnelling isn't calculated again for any figure in grains, with one isotope or without four-phonon scattering.", "The grains' walls are taken to scatter every phonon.", "Wavevectors q are in the reciprocal axes of the conventional cell.", "The remaining notes are on the crystal's structure and ground state.", "The gap in r²SCAN is typically 20 to 30% too narrow, by our tests."], "caution": "Some of these results are doubtful; see the notes after them.", "structure": {"cell": {"a": 5.84, "b": 8.209, "c": 5.793}, "sites": [["Sr", "4c", 0.0306, 0.25, 0.4933], ["Zr", "4a", 0, 0, 0], ["O", "4c", 0.4812, 0.25, 0.5745], ["O", "8d", 0.2145, 0.5393, 0.7143]], "relaxed_in": "r²SCAN", "starting_structure": "a measured one from the Crystallography Open Database"}, "values": {"conductivity_W_per_m_K": 2.2, "conductivity_by_axis_W_per_m_K": {"a": 2.2, "b": 2.3, "c": 2.2}, "isotopically_pure_conductivity_W_per_m_K": 2.2, "conductivity_in_100_nm_grains_W_per_m_K": 2.0, "lattice_thermal_diffusivity_mm2_per_s": 0.79, "isochoric_heat_capacity_MJ_per_m3_K": 2.82, "heat_carriers": {"median_free_path_nm": 8.5, "median_speed_km_per_s": 3.2, "median_lifetime_ps": 2.6, "percent_of_heat_capacity_that_carries_half_the_heat": 0.5}, "frequency_below_which_heat_is_carried_cm-1": {"50%": 72, "90%": 330}, "percent_of_heat_by_frequency_cm-1": {"0 to 50": 35, "50 to 100": 28, "100 to 150": 7, "150 to 200": 9, "200 to 250": 6, "250 to 300": 3, "300 to 350": 4, "350 to 400": 3, "400 to 450": 1, "over 450": 4}, "percent_of_heat_by_branch": {"1": 19, "2": 22, "3": 21, "4": 1, "5": 0, "6": 0, "7 to 60": 36}, "modes_that_carry_the_most_heat": [{"branch": 3, "at": "q = (0, 0, 1/9)", "equivalent_wavevectors": 2, "frequency_cm-1": 44, "speed_km_per_s": 6.7, "lifetime_ps": 11, "percent_of_heat": 4.0}, {"branch": 3, "at": "q = (1/9, 0, 0)", "equivalent_wavevectors": 2, "frequency_cm-1": 44, "speed_km_per_s": 6.6, "lifetime_ps": 11, "percent_of_heat": 3.8}, {"branch": 3, "at": "q = (1/9, 1/5, 0)", "equivalent_wavevectors": 4, "frequency_cm-1": 72, "speed_km_per_s": 6.6, "lifetime_ps": 4.5, "percent_of_heat": 3.3}, {"branch": 2, "at": "q = (1/9, 0, 0)", "equivalent_wavevectors": 2, "frequency_cm-1": 26, "speed_km_per_s": 4.0, "lifetime_ps": 23, "percent_of_heat": 3.0}, {"branch": 2, "at": "q = (0, 0, 1/9)", "equivalent_wavevectors": 2, "frequency_cm-1": 25, "speed_km_per_s": 3.9, "lifetime_ps": 23, "percent_of_heat": 2.8}, {"branch": 1, "at": "q = (0, 1/5, 0)", "equivalent_wavevectors": 2, "frequency_cm-1": 32, "speed_km_per_s": 3.8, "lifetime_ps": 18, "percent_of_heat": 2.8}, {"branch": 3, "at": "q = (0, 1/5, 1/9)", "equivalent_wavevectors": 4, "frequency_cm-1": 72, "speed_km_per_s": 6.4, "lifetime_ps": 3.8, "percent_of_heat": 2.6}, {"branch": 1, "at": "q = (1/9, 1/5, 1/9)", "equivalent_wavevectors": 8, "frequency_cm-1": 45, "speed_km_per_s": 3.4, "lifetime_ps": 7.3, "percent_of_heat": 2.5}], "heat_capacity_weighted_anharmonic_linewidth_percent_of_frequency": 7.2, "cubic_forces_at_classical_thermal_displacements_percent_of_harmonic": 20, "four_phonon_percent_of_heat_carrying_phonons_scattering": 18, "tunnelling_percent_of_conductivity": 34}, "ground_state": {"method": "r²SCAN", "program": "dft", "energy_above_hull_meV_per_atom": 0, "magnetic_order": "none"}, "notes_on_the_results": {"notes": ["The conductivity would be 16% higher without four-phonon scattering, and unchanged in the relaxation-time approximation.", "Our own correction for the longest sound waves, which phono3py's mesh samples poorly, gives 11% of the conductivity.", "At 600 K its phonons are strongly damped. Heat then also shifts their frequencies, which is left out, and can change the value by a third or more.", "A separate calculation of its harmonic spectrum, by frozen waves, found no imaginary mode at its own wavevectors."]}, "run_times": {"this_property": ["Drawing of randomly displaced supercells: 2 s on 4 vCPUs (Intel Xeon).", "r²SCAN single point, 74 runs: from 8 s (60 atoms, 6 k-points) to 58 s (100 atoms, 3 k-points) on 16 vCPUs, summing to 24 min.", "r²SCAN DFPT permittivity and Born charges with their ground state (20 atoms, 36 k-points, 144-point k-mesh for the field's response in a reduced basis): 65 s on 16 vCPUs (AMD EPYC).", "phono3py and FourPhonon, phonon Boltzmann transport with three-phonon scattering and randomly sampled four-phonon processes, after a fit of force constants to given forces (20 atoms, 405 three-phonon q-points): 3.6 min on 16 vCPUs (AMD EPYC).", "Together these used 7.6 vCPU-hours."]}}